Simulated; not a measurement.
{"formula": "CdBeSe2", "space_group": "Pmc2_1", "property": "relaxed structure and formation energy", "method": {"name": "r²SCAN", "program": "dft", "known_error": "On compounds other than oxides and halides in our tests, it missed measured formation enthalpies by 0.06 eV per atom and volumes by 1.6% on average. Its competing phases and elements may have used one too. Put on one zero, their energies agreed within 0.13 meV per atom in nine of ten, but about one magnetic run in fifty ended in another state."}, "notes": ["A learned potential took the relaxation's first steps, and DFT finished it. No distortion of lower symmetry was looked for, except any that an order of spins or orbitals brings, so the crystal may be unstable against one.", "The hull is built from a list of measured and predicted phases of these elements, in the same method. Most of those were relaxed by a learned potential and then loosely by DFT, which in a few left the potential's cell as it was.", "A label such as Se1 counts that element's sites, in the structure's order.", "The formation energy is relative to hcp Cd, hcp Be and trigonal Se.", "The gap in r²SCAN is typically 20 to 30% too narrow, by our tests."], "values": {"formation_energy_eV_per_atom": -0.798, "energy_above_hull_meV_per_atom": 53, "cohesive_energy_eV_per_atom": 3.28, "band_gap_eV": 2.06, "gap_is_direct": true, "least_direct_gap_eV": 2.06, "density_g_per_cm3": 5.18, "volume_Å3_per_atom": 22.39, "magnetic_order": "none", "dimensions_of_bonding": 3, "is_polar": true, "nearest_neighbours_Å": {"Be–Se": 2.23, "Cd–Se": 2.63}, "neighbours": {"Cd": "4 Se (2 at 2.63, 1 at 2.64 and 1 at 2.65 Å) [CdSe₄ tetrahedron, angles 96 to 115°]", "Be": "4 Se (1 at 2.23, 1 at 2.25 and 2 at 2.30 Å) [BeSe₄ tetrahedron, angles 107 to 116°]", "Se1": "2 Be at 2.30 Å (116° apart) and 2 Cd at 2.64 and 2.65 Å", "Se2": "2 Be at 2.23 and 2.25 Å (123° apart) and 2 Cd at 2.63 Å"}, "shortest_distances_of_other_pairs_Å": {"Cd–Cd": 3.9, "Be–Be": 3.9, "Cd–Be": 3.9}, "lowest_mixture_of_other_formulas": [{"formula": "BeSe", "space_group": "F-43m", "share_of_atoms": 0.5, "formation_energy_eV_per_atom": -0.939, "structure_is_from": "the Materials Project"}, {"formula": "CdSe", "space_group": "P6_3mc", "share_of_atoms": 0.5, "formation_energy_eV_per_atom": -0.765, "structure_is_from": "the Materials Project"}], "energy_above_that_mixture_meV_per_atom": 53}, "structure": {"cell": {"a": 3.898, "b": 7.02, "c": 6.548}, "sites": [["Cd", "2a", 0, 0.1741, 0], ["Be", "2b", 0.5, 0.3448, 0.4937], ["Se", "2a", 0, 0.1921, 0.4025], ["Se", "2b", 0.5, 0.3738, 0.8363]], "relaxed_in": "r²SCAN", "before_relaxation": {"source": "a calculated one from the Alexandria database", "space_group": "Pmc2_1", "cell": {"a": 3.919, "b": 7.07, "c": 6.592}, "sites": [["Cd", "2a", 0, 0.1733, 0], ["Be", "2b", 0.5, 0.3457, 0.4932], ["Se", "2a", 0, 0.1943, 0.4035], ["Se", "2b", 0.5, 0.3745, 0.835]]}}, "notes_on_the_results": {"notes": ["Through its 4 Se, Cd shares corners with 4 Cd (Cd–Se–Cd 96 to 101°) and 8 Be. Through its 4 Se, Be shares corners with 8 Cd and 4 Be (Be–Se–Be 116 to 123°).", "Another structure of this formula, one built by analogy in space group P-4m2, lies 24 meV per atom above the crystal.", "No moments survive from a start with parallel spins.", "The band gap is direct, at Γ."]}, "run_times": {"relaxation_and_ground_state": ["The learned potential PET-MAD, first guess at the structure, which DFT may not use (8 atoms): 13 s on 4 vCPUs (Intel Xeon).", "r²SCAN single point, 2 runs (8 atoms): 16 s (54 k-points, spin-polarised) and 21 s (224 k-points) on 4 vCPUs (AMD EPYC).", "r²SCAN relaxation (8 atoms, 54 k-points, 4 steps): 14 s on 4 vCPUs (AMD EPYC).", "r²SCAN single point with band energies, 2 runs (8 atoms, 54 k-points): 10 s (bands at 4 k-points) and 26 s (bands at 93 k-points) on 4 vCPUs (AMD EPYC).", "Together these used 6.7 vCPU-minutes."]}}